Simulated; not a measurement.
{"formula": "ZrMnNiSi2", "space_group": "I-4m2", "property": "optical response and colour of a metal", "method": {"name": "r²SCAN", "program": "dft", "known_error": "In our tests on 21 metals, its reflectance near 633 nm missed the measured one by 4 percentage points in the median, but by 19 to 28 in copper, TiN and AuAl₂, and in an earlier test by 38 in VN."}, "notes": ["The spectrum is that of independent particles, without local fields or spin–orbit coupling. The free electrons' damping isn't calculated, but taken as 0.1 eV. The transitions between bands are smeared by 0.1 eV, and their lifetimes, which would smooth peaks and dips, are left out.", "A reflectance is a flat surface's at normal incidence, and the colour is that of its mirror reflection in daylight. They and ε are means over polarisations. The film is free-standing and has that mean ε, and the sunlight is AM1.5G. The sphere is far smaller than the wavelength, and a value for a range is a mean over photon energy.", "These are the figures of the magnetic order that is given, and can change much with that order. The plasma energy and colour can be far off if the moments are false. Its magnetic order, with its orbitals, has less symmetry than the structure, and so adds to any difference between polarisations. Domains, or warmth, would average that part out.", "The lowest plasmon is taken as the first energy at which ε₁ rises through zero with an ε₂ under 2, or under 5 if that zero is sharp. The strongest peak of energy loss can lie far higher. Over 8 eV ε₁ often grazes zero, so the plasmon can be many eV wide, and another zero could have counted. Its energy hasn't been tested against measurement.", "The remaining notes are on the crystal's structure and ground state.", "r²SCAN can give a metal moments that are too large, or that the real one lacks, and can choose the wrong order."], "caution": "The crystal's structure or ground state is in some doubt; see the notes after the results.", "structure": {"cell": {"a": 3.743, "c": 10.174}, "sites": [["Zr", "2a", 0, 0, 0], ["Mn", "2c", 0, 0.5, 0.25], ["Ni", "2d", 0, 0.5, 0.75], ["Si", "4e", 0, 0, 0.3865]], "relaxed_in": "r²SCAN", "starting_structure": "a calculated one from the Open Quantum Materials Database"}, "values": {"unscreened_plasma_energy_of_free_electrons_eV": 1.95, "polarisation_of_plasmon_and_onset": "along c", "lowest_plasmon_eV": 18.47, "interband_onset_eV": null, "reflectance_percent": {"450 nm": 47, "550 nm": 49, "633 nm": 51, "650 nm": 52}, "permittivity_at_633_nm": {"ε1": 2.8, "ε2": 20}, "interband_ε2": {"0.5 eV": 67, "0.75 eV": 43, "1 eV": 36, "1.25 eV": 28, "1.5 eV": 27, "2 eV": 19, "3 eV": 14, "5 eV": 9.9}, "colour_CIELAB": {"L*": 75, "a*": 2, "b*": 2, "C*": 3}, "sunlight_absorbed_by_an_opaque_piece_percent": 46, "daylight_through_a_10_nm_film_percent": 26, "width_of_hyperbolic_range_eV": null, "absorption_of_a_small_sphere_in_water_um2_per_um3": {"400 to 700 nm": 14, "700 to 1350 nm": 5.0}, "mean_interband_ε2_from_800_to_2500_nm": 38}, "ground_state": {"method": "r²SCAN", "program": "dft", "energy_above_hull_meV_per_atom": 74, "magnetic_order": "antiferromagnetic"}, "notes_on_the_results": {"notes": ["The free electrons' plasma energy is 1.95 eV (1.8 across c and 2.2 along c). The plasmon is given for light polarised along c, where the crystal conducts best. That polarisation's ε₁ first rises through zero at 0.12 eV, but with an ε₂ of 292 that is too damped to count as a plasmon. The lowest zero that is sharp, or has little loss, is the plasmon at 18.47 eV.", "For light polarised along c, the ε₂ of the transitions between bands is already over 1 at 0.3 eV, the lowest energy that is looked at, so no onset is given. A clear window, in which it stays under 1 just above the plasmon, is looked for only where the plasmon lies under 5 eV.", "At 633 nm, depending on the polarisation, it reflects 51% across c and 53% along c, a contrast of 3 points by the unrounded values.", "The absorption of a small sphere of it in water has no strong, clear peak between 0.5 and 5 eV, but rises to 45 μm² per μm³ by 5 eV. The sphere's plasmon needs ε₁ near −3.5 and a small ε₂.", "From 0.35 eV to 1.38 eV, ε₁ is negative for one polarisation and positive for another, and that is the widest of several such stretches. But to count as hyperbolic it has to be larger in size than ε₂ in both, and no such range is 0.05 eV wide. Within that stretch it comes nearest at 1.24 eV, where ε is 7.5 + 30i across c and −5.5 + 27i along c.", "The order of its spins splits polarisations that the structure makes alike, so its contrast between polarisations and any hyperbolic range may owe something to that order, and aren't given as values.", "The remaining notes are on the crystal's structure and ground state.", "In its magnetic order, a distortion strains the crystal by up to 0.8% and shifts atoms by up to 0.03 Å, which is averaged out in the structure that is given."]}, "run_times": {"this_property": ["r²SCAN single point with independent-particle optics (10 atoms, 768 k-points, 384-point k-mesh for the optics, 129 bands, k·p interpolation between the k-points, spin-polarised): 1.9 min on 16 vCPUs (AMD EPYC)."]}}